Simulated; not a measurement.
{"formula": "Li2EuGeS4", "space_group": "I-42m", "property": "a lanthanide's 4f levels, the gap with them, and whether a valence holds", "method": {"name": "r²SCAN+U on the 4f shell, starting from the crystal as relaxed in r²SCAN", "program": "our DFT code", "settings": {"U": 5, "valence": 2}, "run_in": "r²SCAN+U, with Eu²⁺ and U = 5 eV", "in_general": "The crystal is recalculated, unmoved, with U on the 4f electrons, their spins usually parallel, without spin–orbit coupling or multiplets. Gaps are mostly too narrow: at U = 5 eV, EuO gets 0.3 eV in its measured cell, against 0.9 measured (Steeneken, arXiv:1203.6771), and less if relaxed without U. Trivalent ions' 4f levels lie 1.5 to 2.5 eV too low against anions' states, which widens Ce³⁺'s gaps. Our DFT code or VASP gives the states and their weights on the 4f shell, and our own scripts steer the shell to its valence and read the levels from those weights.", "caveats": ["The U of 5 eV was chosen here among published values, partly by the measured gaps of the lanthanides' sesquioxides, which may have included this crystal.", "With a divalent lanthanide this gap also depends on the program, since VASP's gaps at the same U were 0.3 to 0.7 eV narrower in tests."]}, "notes": ["4f levels: our DFT code calculated the crystal again in r²SCAN+U, with U − J = 5 eV on Eu's 4f electrons, which are in the valence, without spin–orbit coupling and without moving an atom. It started Eu as Eu²⁺, 4f⁷, with all 4f spins parallel."], "values": {"band_gap_with_the_4f_electrons_by_r²SCAN+U_in_eV": 2.22, "position_of_the_highest_filled_4f_level_by_r²SCAN+U_in_eV": 0.2, "position_of_the_lowest_empty_4f_level_by_r²SCAN+U_in_eV": 10.7, "whether_the_4f_shell_keeps_its_valence_in_r²SCAN+U": true}, "structure": {"cell": {"a": 6.539, "c": 7.691}, "sites": [["Li", "4d", 0, 0.5, 0.25], ["Eu", "2a", 0, 0, 0], ["Ge", "2b", 0, 0, 0.5], ["S", "8i", 0.1973, 0.1973, 0.336]], "relaxed_in": "r²SCAN", "starting_structure": "a measured one from the Crystallography Open Database"}, "notes_on_the_results": {"notes": ["The shell keeps that count.", "The highest filled 4f level is centred 0.2 eV above the top of the filled states that are less than half 4f, and the lowest empty one 10.7 eV above that top.", "Band gap with the 4f electrons: 2.22 eV, from states that are 78% 4f to states that are 1% 4f.", "The spin moment on Eu is 6.92 μB, and the net spin moment 7.00 μB per formula unit."]}, "run_times": {"this_calculation": ["Our DFT code, r²SCAN+U ground state and band edges (8 atoms, 45 k-points, spin-polarised): 11 s on 16 vCPUs (AMD EPYC)."]}}